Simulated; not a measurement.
{"formula": "TlIrCl6", "space_group": "C2", "property": "band gap", "method": {"name": "HSE06, without phonons or spin–orbit coupling, but for the values that name the coupling", "program": "dft", "known_error": "We have no test on such crystals, and in our tests on nine compounds of Pd, Pt or Ir without moments, none an oxide, fluoride or chloride, HSE06 missed the measured gap by 0.3 eV on average, either way."}, "notes": ["In our tests on eight semiconductors of Ru or Ir, HSE06's gaps were 0.3 eV wider than measured on average, and r²SCAN's were the nearer in six.", "HSE06's band edges were sought on its k-mesh, at points where the ground state's bands lie at or near their edges, and where its own levels pointed to a narrower gap. So a place that symmetry doesn't fix is usually taken from those bands, and is only rough.", "The change that spin–orbit coupling makes to the gap is from HSE06 made self-consistent with it.", "In our tests on five halides of Tl or Pb, HSE06's gap with the coupling was 0.4 to 1.0 eV narrower than the measured one.", "Coordinates of k are in the reciprocal axes of the conventional cell."], "structure": {"cell": {"a": 6.459, "b": 11.122, "c": 6.029, "beta": 110.56}, "sites": [["Tl", "2a", 0, 0, 0], ["Ir", "2a", 0, 0.3335, 0], ["Cl", "4c", 0.2213, 0.3318, 0.767], ["Cl", "4c", 0.2246, 0.1854, 0.2419], ["Cl", "4c", 0.224, 0.4826, 0.2399]], "relaxed_in": "r²SCAN+rVV10", "starting_structure": "a guess, made by putting other elements into another crystal's structure, and relaxing or resizing it with learned potentials"}, "values": {"band_gap_eV": 2.17, "gap_type": "indirect", "valence_top_at": "zone-boundary point k = (0.5, 0.5, −0.5)", "conduction_bottom_at": "Γ", "least_direct_gap_eV": 2.29, "least_direct_gap_at": "near k = (0.5, 0.03, −0.5)", "band_gap_with_spin_orbit_eV": 2.06, "least_direct_gap_with_spin_orbit_eV": 2.12}, "ground_state": {"method": "r²SCAN+rVV10", "program": "dft", "energy_above_hull_meV_per_atom": 0, "band_gap_eV": 1.39, "band_gap_with_spin_orbit_eV": 1.3, "magnetic_order": "none"}, "run_times": {"this_property": ["HSE06 single point with band energies, 2 runs (8 atoms): 11 s (3×3×3 k-mesh, bands at 3 k-points) and 32 s (80 k-points, bands at 6 k-points) on 16 vCPUs (Intel Xeon).", "HSE06+SOC single point with band energies (8 atoms, 3×3×3 k-mesh, bands at 3 k-points): 2.0 min on 16 vCPUs (Intel Xeon).", "Together these used 43 vCPU-minutes."]}}